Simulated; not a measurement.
{"material": "amorphous Si₇₇K₂₃ oxide", "family": "silicate glasses and oxynitrides", "design": {"base": "Si", "second": "K", "second_percent": 23, "third": null, "third_percent": 0, "fourth": null, "fourth_percent": 0, "nitrogen": 0}, "nominal_atomic_percent": {"K": 8.66, "O": 62.34, "Si": 29.0}, "method": "One cell of this glass, which learned potentials quenched from the melt and DFT then relaxed. One cell's values scatter about the glass's. Springs kept the hot anions from pairing. So fast a quench leaves more disorder than a real glass has, and the composition may really crystallise or unmix. VASP then calculated the cells in r²SCAN+rVV10 at one k-point, without spin. A cell counts as relaxed if no force is over 0.15 eV/Å. A learned potential proposes how the ions follow a strain or a field, and directions in which it slides are pinned. That can leave one cell's modulus a fifth too high. The moduli are Voigt's averages, an upper bound. Neighbours are counted within 1.32 times the cation's usual distance to its three nearest anions, and their means are over the cations. The mean bond length averages each kind of bond's median. The formation energy is from the elements' crystals and molecules, whose runs had their own cutoff and k-meshes, with no correction. The electrons' responses are plain r²SCAN's. The spectrum is of independent electrons on a finer mesh, with the empty bands raised by HSE06's shift. Tauc's line is fitted where α is 30,000 to 200,000 per cm, and no gap is given where it ends well below the cells' lowest transitions. The index is at 633 nm, from ε∞ in a finite field, with that spectrum's dispersion.", "check_against_measurements": {"summary": "Against measurements on dense films and bulk glasses of oxides and oxynitrides, this method's mean error, and its root-mean-square error in a change, were: density 1% low and 5% (45 cases); Young's modulus 18% low and 21% (29 cases); index 1% high and 3% (34 cases); dielectric constant κ 3% low and 37% (76 cases); Tauc gap 13% low and 23% (31 cases, and 1 with no value). Over amorphous materials of all sorts, they were 1% high and 2% for 50 bond lengths, and 1% high and 13% for 53 coordination numbers. No formation energy or thermal conductivity was compared.", "properties": {"density": {"bar": "met", "least_change_taken_as_resolved": "12%"}, "Young's modulus": {"bar": "missed, with an error in a change of 21% (23% among films), against a bar of 11% and 64% for predicting no change", "least_change_taken_as_resolved": "26%"}, "refractive index": {"bar": "missed, with an error in a change of 4.1% among films, against a bar of 3.5% and 19% for predicting no change", "least_change_taken_as_resolved": "7%"}, "dielectric constant κ": {"bar": "missed, with an error in a change of 37% (45% among films), against a bar of 15% and 90% for predicting no change", "least_change_taken_as_resolved": "45%"}, "Tauc gap": {"bar": "missed, with an error in a change of 23%, against a bar of 9% and 39% for predicting no change", "least_change_taken_as_resolved": "26%"}, "mean bond length": {"bar": "missed, with an error in a change of 2.7% among films, against a bar of 2% and 22% for predicting no change", "least_change_taken_as_resolved": "4%"}, "mean coordination number": {"bar": "missed, with an error in a change of 13% (15% among films), against a bar of 10% and 69% for predicting no change", "least_change_taken_as_resolved": "17%"}}}, "atoms_in_the_cell": {"K": 10, "O": 63, "Si": 29}, "density_g_per_cm3": 2.425, "youngs_modulus_gpa": 49.036, "mean_coordination": 4.846, "mean_bond_length_angstrom": 2.098, "formation_energy_ev_per_atom": -2.874, "static_dielectric_constant": 5.643, "refractive_index": 1.503, "tauc_gap_ev": 6.318, "bulk_modulus_gpa": 39.211, "shear_modulus_gpa": 18.983, "electronic_dielectric_constant": 2.232, "hse06_gap_between_levels_at_gamma_ev": 5.38, "failures": [], "structure_from_the_learned_potential": {"cubic_cell_side_angstrom": 11.554, "positions_angstrom": {"K": [[0.453, 4.142, 5.524], [9.975, 6.429, 2.583], [1.599, 7.599, 0.559], [1.958, 10.336, 9.021], [11.218, 10.736, 0.853], [3.444, 5.636, 7.083], [6.21, 2.945, 6.854], [8.077, 5.536, 10.07], [7.154, 4.305, 3.504], [0.862, 4.082, 9.738]], "O": [[7.531, 1.31, 5.028], [11.346, 8.554, 2.407], [9.765, 9.388, 6.599], [4.73, 9.627, 7.432], [3.516, 6.594, 4.302], [6.653, 5.035, 0.559], [4.824, 8.386, 2.73], [9.536, 5.017, 4.946], [2.245, 8.505, 3.139], [0.232, 10.879, 7.039], [3.895, 9.079, 5.087], [8.024, 1.6, 8.93], [7.738, 9.872, 11.273], [1.681, 3.326, 0.788], [0.463, 8.332, 7.581], [5.901, 8.949, 9.594], [5.29, 1.764, 3.865], [2.449, 1.309, 3.761], [9.785, 1.169, 6.282], [10.942, 6.758, 9.495], [0.177, 0.946, 5.02], [0.376, 9.021, 5.043], [5.496, 11.159, 5.395], [9.142, 8.46, 9.081], [9.317, 11.298, 3.963], [5.207, 9.591, 0.396], [0.948, 5.647, 7.632], [7.906, 5.309, 7.255], [8.785, 0.401, 1.481], [8.733, 9.49, 2.102], [5.667, 5.255, 5.792], [4.015, 4.397, 0.22], [3.477, 2.004, 10.952], [9.387, 7.826, 0.004], [0.161, 5.511, 0.625], [10.157, 6.667, 6.952], [4.867, 5.295, 2.509], [5.622, 2.458, 9.473], [9.828, 1.094, 10.711], [3.572, 1.237, 8.356], [9.279, 10.945, 8.704], [1.076, 10.736, 3.19], [3.374, 3.815, 8.875], [3.003, 11.236, 6.386], [7.351, 9.573, 7.492], [6.837, 11.205, 3.115], [2.151, 5.394, 2.411], [9.703, 2.775, 1.207], [4.66, 6.931, 0.514], [3.817, 2.558, 2.133], [10.864, 1.447, 8.35], [11.479, 9.175, 10.482], [6.992, 7.851, 1.236], [7.454, 1.996, 11.414], [7.812, 6.993, 5.571], [3.345, 3.931, 4.224], [9.58, 2.374, 3.81], [6.128, 0.008, 10.205], [3.737, 2.126, 5.757], [11.512, 3.95, 2.757], [0.073, 1.373, 2.459], [5.977, 7.262, 7.566], [1.343, 1.709, 7.015]], "Si": [[6.241, 0.569, 4.338], [6.017, 8.822, 7.986], [8.259, 8.725, 0.745], [10.342, 8.138, 10.179], [5.391, 8.182, 1.234], [0.976, 4.584, 1.573], [9.158, 1.145, 4.809], [3.942, 2.477, 9.421], [3.714, 2.334, 3.899], [0.983, 0.702, 3.668], [0.766, 9.153, 3.458], [6.214, 10.043, 10.74], [3.486, 5.269, 3.344], [10.603, 2.624, 2.572], [11.388, 9.394, 6.509], [11.428, 0.916, 6.745], [8.917, 1.596, 0.413], [11.466, 6.78, 7.904], [8.9, 9.582, 7.946], [2.913, 1.286, 6.837], [4.277, 10.314, 6.034], [6.682, 6.205, 6.494], [8.384, 10.953, 2.685], [9.534, 0.918, 9.086], [9.009, 5.932, 6.1], [6.78, 1.5, 10.009], [3.293, 3.008, 0.693], [3.642, 8.14, 3.816], [5.163, 5.348, 0.87]]}}, "structure_relaxed_by_dft": {"cubic_cell_side_angstrom": 11.486, "positions_angstrom": {"K": [[0.46, 4.13, 5.452], [9.853, 6.379, 2.517], [1.624, 7.579, 0.492], [1.898, 10.297, 8.955], [11.237, 10.73, 0.817], [3.422, 5.563, 7.018], [6.195, 2.925, 6.832], [7.949, 5.606, 9.966], [7.099, 4.2, 3.437], [0.809, 3.99, 9.645]], "O": [[7.489, 1.322, 5.029], [11.308, 8.449, 2.326], [9.695, 9.312, 6.534], [4.669, 9.576, 7.461], [3.45, 6.561, 4.287], [6.651, 4.99, 0.594], [4.839, 8.314, 2.744], [9.472, 4.988, 4.866], [2.272, 8.538, 3.095], [0.23, 10.816, 6.925], [3.898, 9.006, 5.1], [7.986, 1.618, 8.896], [7.724, 9.862, 11.249], [1.657, 3.319, 0.766], [0.467, 8.281, 7.533], [5.938, 8.841, 9.57], [5.268, 1.75, 3.837], [2.476, 1.212, 3.72], [9.735, 1.227, 6.29], [10.89, 6.713, 9.433], [0.186, 1.083, 5.007], [0.364, 8.866, 4.991], [5.468, 11.109, 5.427], [9.055, 8.381, 9.014], [9.3, 11.232, 4.017], [5.18, 9.548, 0.406], [0.961, 5.586, 7.576], [7.844, 5.262, 7.173], [8.781, 0.404, 1.548], [8.729, 9.414, 2.14], [5.622, 5.202, 5.684], [4.013, 4.357, 0.2], [3.44, 1.959, 10.89], [9.35, 7.782, 0.003], [0.15, 5.513, 0.55], [10.104, 6.613, 6.896], [4.83, 5.253, 2.506], [5.596, 2.484, 9.451], [9.756, 1.037, 10.683], [3.616, 1.216, 8.302], [9.188, 10.868, 8.639], [0.938, 10.676, 3.225], [3.326, 3.785, 8.826], [2.959, 11.169, 6.354], [7.279, 9.498, 7.406], [6.817, 11.106, 3.143], [2.137, 5.407, 2.348], [9.631, 2.789, 1.19], [4.648, 6.885, 0.506], [3.784, 2.537, 2.119], [10.83, 1.408, 8.354], [11.393, 9.162, 10.374], [6.977, 7.808, 1.227], [7.378, 1.933, 11.402], [7.758, 6.973, 5.514], [3.25, 3.896, 4.181], [9.512, 2.387, 3.787], [6.081, 11.482, 10.104], [3.715, 2.122, 5.715], [11.43, 3.987, 2.72], [0.09, 1.413, 2.44], [5.905, 7.192, 7.501], [1.355, 1.716, 7.039]], "Si": [[6.21, 0.559, 4.342], [5.967, 8.744, 7.954], [8.248, 8.69, 0.765], [10.277, 8.089, 10.105], [5.378, 8.134, 1.236], [0.954, 4.601, 1.522], [9.117, 1.173, 4.814], [3.923, 2.459, 9.374], [3.686, 2.306, 3.876], [0.963, 0.72, 3.66], [0.747, 9.07, 3.413], [6.202, 9.984, 10.688], [3.438, 5.243, 3.321], [10.536, 2.651, 2.552], [11.316, 9.318, 6.438], [11.373, 0.941, 6.731], [8.857, 1.568, 0.447], [11.414, 6.725, 7.848], [8.823, 9.506, 7.876], [2.909, 1.285, 6.812], [4.246, 10.251, 6.044], [6.621, 6.159, 6.407], [8.375, 10.869, 2.735], [9.475, 0.893, 9.055], [8.953, 5.9, 6.03], [6.737, 1.493, 9.966], [3.265, 2.987, 0.681], [3.632, 8.103, 3.806], [5.15, 5.306, 0.873]]}}, "run_times": ["melt and quench on the learned potential PET-MAD-S 1.6 (with VASP's single points, to correct its pressure), 6 runs (99 to 102 atoms): 3,376 to 7,270 s each on 4 vCPUs (AMD EPYC, Intel Xeon).", "r²SCAN+rVV10 relaxation in VASP, 6 runs (99 to 102 atoms): 261 to 1,187 s each on 16 vCPUs (AMD EPYC, Intel Xeon).", "r²SCAN response to a field in VASP, 4 runs (99 to 102 atoms): 767 to 3,184 s each on 16 vCPUs (AMD EPYC, Intel Xeon).", "r²SCAN+rVV10 force constants in VASP, 4 runs (99 to 102 atoms): 482 to 927 s each on 16 vCPUs (AMD EPYC, Intel Xeon).", "r²SCAN+rVV10 elastic constants in VASP, 6 runs (99 to 102 atoms): 742 to 1,034 s each on 16 vCPUs (AMD EPYC, Intel Xeon).", "HSE06 levels in VASP, 4 runs (99 to 102 atoms): 135 to 214 s each on 16 vCPUs (AMD EPYC, Intel Xeon).", "r²SCAN optical spectrum in VASP, 4 runs (99 to 102 atoms): 458 to 575 s each on 16 vCPUs (AMD EPYC, Intel Xeon).", "r²SCAN response to a field in VASP (again, by damped steps, as the Born charges had missed their sum rule) (102 atoms): 1,665 s on 16 vCPUs (Intel Xeon)."]}